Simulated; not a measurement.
{"formula": "Ag5AsSe4", "space_group": "P1", "property": "orbital make-up of the electronic states", "method": {"name": "r²SCAN+rVV10, with Löwdin's projections of the states", "program": "our DFT code", "known_error": "In our tests on 61 crystals, our DFT code and VASP agreed within 0.05 eV on a centre and 1 point on a share nine times in ten, but another choice of orbitals often changes a share by 10 to 60% of itself, and typically moves a centre by 0.1 eV, or by 0.3 for an early metal's d and 0.7 for a metal's p."}, "notes": ["Our DFT code projects the states on free atoms' orbitals, made orthogonal by Löwdin's method, and our own script averages over energy, so counts and shares are approximate.", "A shell's centre is the mean energy of the middle 80% of its filled states, over all its element's atoms, and its marks are the means around their 10% and 90% points. Its count includes its share of the bonds, so a formally empty shell has one too.", "Energies are from the valence-band top, and states are counted down to −12 eV, or −17 for As 4s, As 4p and Se 4p. A shell may have gaps between its marks, so its centre is a mean and needn't be a level. Weight in a distant band can pull a mark far out, and the centre too.", "The shares of the highest filled and the lowest empty state are means over any states that are degenerate with them. Those within 0.3 eV can differ, since a flatter band nearby can outweigh that state.", "These states are calculated without spin–orbit coupling, which would split Se 4p.", "The remaining notes are on the crystal's structure and ground state.", "r²SCAN+rVV10 puts Cu's and Ag's filled d levels too high, so such a compound's gap is typically 0.6 to 1.1 eV too narrow, and can close."], "caution": "Some of these results are doubtful; see the notes after them.", "values": {"filled_shells": {"Ag 4d": {"electrons_per_atom": 9.8, "centre_eV": -3.94, "lower_mark_eV": -5.1, "upper_mark_eV": -2.5}, "As 4s": {"electrons_per_atom": 1.8, "centre_eV": -10.81, "lower_mark_eV": -14.9, "upper_mark_eV": -3.4}, "As 4p": {"electrons_per_atom": 2.9, "centre_eV": null, "lower_mark_eV": null, "upper_mark_eV": -1.5}, "Se 4p": {"electrons_per_atom": 4.6, "centre_eV": -3.13, "lower_mark_eV": -5.7, "upper_mark_eV": -0.7}}, "shares_within_0.3_eV_of_the_valence_band_top_percent": {"Se 4p": 65, "Ag 4d": 25, "As 4p": 1, "the rest": 8}, "shares_within_0.3_eV_of_the_conduction_band_bottom_percent": {"Se 4p": 24, "As 4p": 22, "Ag 4d": 5, "As 4s": 1, "the rest": 49}, "shares_of_the_highest_filled_state_percent": {"Se 4p": 65, "Ag 4d": 24, "As 4s": 1, "the rest": 9}, "shares_of_the_lowest_empty_state_percent": {"As 4p": 30, "Se 4p": 16, "Ag 4d": 2, "the rest": 52}}, "structure": {"cell": {"a": 4.361, "b": 6.647, "c": 7.8, "alpha": 94.12, "beta": 91.54, "gamma": 80.26}, "sites": [["Ag", "1a", 0, 0, 0], ["Ag", "1a", -0.3231, 0.2963, 0.6479], ["Ag", "1a", 0.2505, 0.983, 0.6653], ["Ag", "1a", 1.1072, 0.5625, 0.8159], ["Ag", "1a", 0.4352, -0.0041, 0.2994], ["As", "1a", 0.1121, 0.5599, 0.3138], ["Se", "1a", -0.0777, 0.2426, 0.3501], ["Se", "1a", 0.4154, 0.2237, 0.9179], ["Se", "1a", 0.8449, 0.7511, 0.5593], ["Se", "1a", 0.7465, 0.7, 0.0988]], "relaxed_in": "r²SCAN+rVV10", "starting_structure": "a calculated one from the Alexandria database"}, "ground_state": {"method": "r²SCAN+rVV10", "program": "our DFT code", "energy_above_hull_meV_per_atom": 28, "magnetic_order": "none"}, "notes_on_the_results": {"notes": ["Part of As 4p lies far down, among the s bands, which pull its lower mark down to −10.8 eV, and can pull its centre too, which comes out at −4.32 eV, so neither is given as a value.", "The rest of the states lies in shells that aren't named, such as most elements' outer s, or in no orbital, as between the atoms. At the conduction-band bottom it is so large that the named shells are a poor description. Most metals' empty p shells aren't projected on, so their neighbours' counts and shares take in part of that weight.", "The remaining notes are on the crystal's structure and ground state.", "The crystal's relaxation moved far from the starting structure."]}, "run_times": {"this_property": ["Our DFT code, r²SCAN+rVV10 single point with density of states (10 atoms, 96 k-points, 819-point k-mesh for the density of states): 78 s on 16 vCPUs (AMD EPYC)."]}}